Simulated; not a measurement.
{"formula": "Ra", "space_group": "Im-3m", "property": "orbital make-up of the electronic states", "method": {"name": "r²SCAN, with Löwdin's projections of the states", "program": "our DFT code", "known_error": "In our tests on 61 crystals, our DFT code and VASP agreed within 0.05 eV on a centre and 1 point on a share nine times in ten, but another choice of orbitals often changes a share by 10 to 60% of itself, and typically moves a centre by 0.1 eV, or by 0.3 for an early metal's d and 0.7 for a metal's p."}, "notes": ["Our DFT code projects the states on free atoms' orbitals, made orthogonal by Löwdin's method, and our own script averages over energy, so counts and shares are approximate.", "Densities of states are of both spins, and are converged to about 5%, except beside narrow peaks and in dips. Those at the Fermi level are averaged over about 0.1 eV, so beside a steep edge they take in its tail.", "The rest of the states lies in shells that aren't named, such as most elements' outer s, or in no orbital, as between the atoms. Most metals' empty p shells aren't projected on, so their neighbours' counts and shares take in part of that weight.", "The empty d shell of Ra is projected on for the shares, and not for the counts.", "The d shell of Ra is wide enough to take in part of the neighbours' states, so its weight at the Fermi level can be too high.", "The values leave out spin–orbit coupling."], "caution": "The crystal's structure or ground state is in some doubt; see the notes after the results.", "values": {"mean_states_per_eV_per_atom_in_ranges_from_the_fermi_level": {"−1.5 to 0 eV": 1.07, "−0.3 to 0 eV": 1.52, "0 to 0.3 eV": 0.81, "0 to 1.5 eV": 2.09}, "shares_at_the_fermi_level_percent": {"Ra 6d": 89, "the rest": 11}}, "structure": {"cell": {"a": 5.257}, "sites": [["Ra", "2a", 0, 0, 0]], "relaxed_in": "r²SCAN", "starting_structure": "a measured one from the Crystallography Open Database"}, "ground_state": {"method": "r²SCAN", "program": "our DFT code", "energy_above_hull_meV_per_atom": 0, "magnetic_order": "none"}, "notes_on_the_results": {"notes": ["This analysis names no shell of its elements.", "Within 1.5 eV of the Fermi level the density of states, per eV and atom and averaged over about 0.1 eV, is highest (3.71) at +0.95 eV. It stays above half of that from +0.63 to +1.38 eV. Within 1.5 eV of the Fermi level it is lowest (0.47) at the lower end of that range.", "The remaining notes are on the crystal's structure and ground state.", "Its volume ends 7% larger than in the measured structure from which it began, which is beyond the usual error.", "Only estimates put some other structures of this formula higher, so one may still be lower. They rest on stored DFT results in our DFT code's r²SCAN."]}, "run_times": {"this_property": ["Our DFT code, r²SCAN single point with density of states (1 atom, 10×10×10 k-mesh, 18×18×18 k-mesh for the density of states): 7 s on 4 vCPUs (AMD EPYC)."]}}